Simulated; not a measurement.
{"step": "CH3CH2CH2* → CH3CHCH2* + H*", "face": "Mo₅Si₃(110)", "about": "Part of a network of reactions for the thermal atomic layer deposition of Mo5Si3 on itself. The slab was cut from the crystal at rev-vdW-DF2's lattice (a = 9.661, c = 4.905 Å), and is 6.8 Å thick, with its lowest 39% of atoms held and Si outermost. In rev-vdW-DF2 it had the lowest surface energy of 18 endings of 3 low-index faces that aren't polar, each in its smallest cell, at chemical potentials midway between those of the film's equilibria with its two neighbouring solids. In rev-vdW-DF2's tests of this slab with Cl, CO and an adatom, a finer k-mesh than the energies' moved an energy of adsorption by up to 0.01 eV (0.7%), a wider cell (where the site was the same) by 0.010 eV (0.5%), and more held layers by 0.11 eV (5.8%), where the percentages are of those energies' mean size.", "method": "Plane-wave PAW DFT in our DFT code. rev-vdW-DF2 made the structures and vibrations, from starts that learned potentials proposed, and r²SCAN+rVV10, optB88-vdW and RPBE are single points on those structures. optB88-vdW is close kin to rev-vdW-DF2, so their agreement shows little, and RPBE has no dispersion, so it binds large fragments too weakly. A star marks what is adsorbed. Each fragment is alone in its cell on a clean face, where a film that grows is crowded and rough. Energies are electronic, with no zero-point energy unless they say so. The slab is Mo30Si24, with its lowest 21 atoms held, in a cell of 1.01 nm² by 25 Å, with a dipole correction. Its k-mesh is 2×2 shifted for structures and 3×3 for energies, which are extrapolated from a Gaussian smearing of 0.2 eV. Each energy had a search for lower electronic states. rev-vdW-DF2's also tested for a magnet, and the other methods have spin only where it found one. Wavenumbers are with the slab held still, so by the reduced mass the stretch of a bond to one of its atoms is too low, by up to about half where that atom is much the lighter. Reactants and products are each at their lowest found, and apart, from runs that aren't among those timed here. Atoms count as bonded within 1.22 times the sum of their covalent radii plus 0.1 Å, and hollows of different stacking aren't told apart.", "search": "The learned potential PET-MAD began 18 scans and 40 guesses with the bonds half made, and refined the lowest, which it also tried at 24 other places. Another learned potential climbed from 32 copies of the lowest tops. DFT tried 2 of the lowest paths, and a lower one may exist. Moves between sites and conformers are taken to be faster than the step. One calculator jumped between all these structures, which is the likely cause of any warning on its trajectory's energy.", "known_errors": ["Against 15 barriers of small molecules on Ru, Rh, Ir and NiAl, derived from measurements (three are those of functionals that match molecular beams, one of them RPBE), the mean absolute error was 0.41 eV (46% of the mean size) in rev-vdW-DF2, 0.50 (55%) in r²SCAN+rVV10, 0.35 (39%) in optB88-vdW and 0.16 (18%) in RPBE. On average rev-vdW-DF2 put the 7 from the gas 0.56 eV (77%) too low, the 5 splittings on the surface 0.29 eV (31%) too low and the 3 recombinations 0.28 eV (22%) too high. In rev-vdW-DF2, 29 differences between them of over 0.2 eV (0.87 on average) were 58% off, and 86% had the right sign. So rev-vdW-DF2 missed our pass mark (0.2 eV and 25%, with differences under 50% off and 85% right in sign). RPBE met it. Trends between faces are barely tested. No measured case had a halogen, a precursor or a large ligand, or was on Mo or a silicide.", "A random 162 steps were searched again on PET-MAD alone, about three times as hard and from another seed. In rev-vdW-DF2 its top was over 0.1 eV lower (about 14% of a typical barrier) in 24, and that much higher in 11. Only 10 of the lower ones were converged saddles that lead to the products, and those were at most 0.5 eV lower.", "As a test of the program alone, VASP made r²SCAN+rVV10 single points on the same structures for 1099 steps of smaller fragments without spin. Its barriers differed from our DFT code's by a mean 0.004 eV (0.6% of their mean size), and by at most 0.03."], "outcome": "The top is a saddle that was converged on DFT's forces, with a negative curvature along its mode. DFT relaxations from its two sides gave the structures before and after it. Those could stop at 0.05 eV/Å, so either may be a shelf and no true minimum.", "top_above_the_reactants_eV": {"rev-vdW-DF2": 1.11, "r²SCAN+rVV10": 1.17, "optB88-vdW": 1.16, "RPBE": 1.2, "range": "0.09 eV, 8% of their mean size (0.06 eV without RPBE)"}, "reaction_energy_eV": {"rev-vdW-DF2": -0.38, "r²SCAN+rVV10": -0.44, "optB88-vdW": -0.37, "RPBE": -0.41, "range": "0.07 eV, 18% of their mean size (0.07 eV without RPBE)", "signs": "agree"}, "rates": {"about": "By transition-state theory, at kT/h over the highest in free energy of the top and the two sides, with no tunnelling, diffusion or count of equivalent paths. Where two fragments meet, a constant is per site, and is to be multiplied by both coverages. The adsorbate's atoms vibrate harmonically on a rigid slab, with imaginary modes and those under 50 cm⁻¹ raised to that, which understates the entropy of what is loosely bound.", "°C": [200, 300, 400], "forward": {"rev-vdW-DF2_zero_point_change_to_the_top_eV": -0.13, "rev-vdW-DF2_prefactor_over_the_top_at_300_°C_per_s": "3.1e+12", "log10_rate_constant_per_s": {"rev-vdW-DF2": [2.0, 3.8, 5.2], "r²SCAN+rVV10": [1.4, 3.3, 4.8], "optB88-vdW": [1.4, 3.4, 4.8], "RPBE": [1.0, 3.1, 4.5], "range": [1.0, 0.7, 0.7], "range_without_RPBE": [0.6, 0.5, 0.4]}}, "backward": {"rev-vdW-DF2_zero_point_change_to_the_top_eV": -0.05, "rev-vdW-DF2_prefactor_over_the_top_at_300_°C_per_s": "9.5e+12", "log10_rate_constant_per_s": {"rev-vdW-DF2": [-2.4, 0.3, 2.3], "r²SCAN+rVV10": [-3.7, -0.7, 1.4], "optB88-vdW": [-2.9, -0.1, 1.9], "RPBE": [-3.7, -0.8, 1.3], "range": [1.3, 1.1, 1.0], "range_without_RPBE": [1.3, 1.0, 0.9]}}}, "in_rev-vdW-DF2": {"apart": {"CH3CH2CH2*": "C to 2 Mo; H to 1 Mo", "CH3CHCH2*": "C to 1 Si (×2)", "H*": "H to 2 Mo"}, "along_the_path": {"before": {"eV_against_the_top_on_the_structures_mesh": -1.05, "parting_C4–H6_Å": 1.11, "bonded": "C to 1 Si"}, "top": {"eV_against_the_top_on_the_structures_mesh": 0.0, "parting_C4–H6_Å": 1.56, "bonded": "C to 1 Si; C to 1 Mo; H to 2 Mo"}, "after": {"eV_against_the_top_on_the_structures_mesh": -0.31, "parting_C4–H6_Å": 2.2, "bonded": "C to 1 Si; C to 1 Mo; H to 2 Mo"}}, "at_the_top": {"bonds_to_the_slab_Å": {"C1–Si(s)": [1.92], "C4–Mo(s)": [2.52], "H6–Mo(s)": [1.78, 2.15]}, "own_bonds_Å": {"C1–C4": 1.55, "C4–C7": 1.52}, "bader_charge_e": -0.86, "bader_charges_e": {"C1": -0.63, "C4": -0.14, "C7": 0.03}, "work_function_eV": {"clean": 4.92, "with_it": 4.4}, "d_band_centre_of_the_bonded_atoms_when_clean_eV": -0.32, "largest_move_of_a_slab_atom_Å": 0.15, "wavenumbers_cm-1": "940i 52 131 158 217 251 323 410 561 611 674 830 937 994 1055 1100 1129 1181 1289 1353 1362 1426 1434 1771 2896 2910 2933 2956 2974 2993", "structure_Å": "C1 0.00 0.00 1.81; H2 0.96 -0.11 2.34; H3 -0.65 0.64 2.44; C4 -0.65 -1.39 1.59; H5 -1.74 -1.26 1.72; H6 -1.07 -2.40 0.48; C7 -0.12 -2.45 2.54; H8 0.95 -2.63 2.38; H9 -0.26 -2.11 3.58; H10 -0.64 -3.41 2.42; Si(s) 0.33 0.78 0.09; Mo(s) -0.17 -1.68 -0.87; Mo(s) -2.02 -3.65 -1.00"}}, "run_times": ["a search for a fragment's poses with the learned potential PET-MAD (64 atoms): 564 s on 16 vCPUs (AMD EPYC).", "a search for a step's saddles with the learned potential PET-MAD (64 atoms): 731 s on 16 vCPUs (Intel Xeon).", "rev-vdW-DF2 search for a saddle and its ends in our DFT code, with the learned potential PET-MAD choosing the steps (64 atoms): 767 s on 16 vCPUs (Intel Xeon).", "rev-vdW-DF2 relaxation of a slab in our DFT code (54 atoms): 20 s on 16 vCPUs (AMD EPYC).", "rev-vdW-DF2 single point on a slab in our DFT code, with a search for lower electronic states, 3 runs (54 to 64 atoms): 17 to 463 s each on 16 vCPUs (AMD EPYC, Intel Xeon).", "r²SCAN+rVV10 single point on a slab in our DFT code, with a search for lower electronic states, 2 runs (54 to 64 atoms): 51 to 119 s each on 16 vCPUs (AMD EPYC, Intel Xeon).", "optB88-vdW single point on a slab in our DFT code, with a search for lower electronic states, 2 runs (54 to 64 atoms): 41 to 66 s each on 16 vCPUs (Intel Xeon).", "RPBE single point on a slab in our DFT code, with a search for lower electronic states, 2 runs (54 to 64 atoms): 41 to 57 s each on 16 vCPUs (Intel Xeon).", "searches for saddles and their ends with a learned potential, and not DFT (64 atoms): 23 s on one shared H100.", "rev-vdW-DF2 force constants of an adsorbate by finite differences in our DFT code, 2 runs (64 atoms): 311 to 520 s each on 16 vCPUs (AMD EPYC)."]}